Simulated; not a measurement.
{"formula": "CeMoO4Cl", "space_group": "P2_1/c", "property": "orbital make-up of the electronic states", "method": {"name": "r²SCAN+U (U = 1 eV on Ce and 2.7 eV on Mo), with Löwdin's projections of the states", "program": "dft", "known_error": "We haven't tested it with a U on an f shell, and without a U another choice of orbitals often changes a share by 10 to 60% of itself, and typically moves a centre by 0.1 eV, or by 0.3 for an early metal's d and 0.7 for a metal's p."}, "notes": ["The DFT code projects the states on free atoms' orbitals, made orthogonal by Löwdin's method, and our own script averages over energy, so counts and shares are approximate.", "A shell's centre is the mean energy of the middle 80% of its filled states, over all its element's atoms, and its marks are the means around their 10% and 90% points. Its count includes its share of the bonds, so a formally empty shell has one too.", "What a shell has below the lowest energy that is counted, as in the 2s bands of N, O and F, is left out, so its count can be short.", "Energies are from the valence-band top, and states are counted down to −12 eV. A shell may have gaps between its marks, so its centre is a mean and needn't be a level. Weight in a distant band can pull a mark far out, and the centre too.", "The U lowers the filled states of the shell that it acts on and raises the empty ones, so these figures depend on its size.", "The shares of the highest filled and the lowest empty state are means over any states that are degenerate with them. Those within 0.3 eV can differ, since a flatter band nearby can outweigh that state.", "The rest of the states lies in shells that aren't named, such as most elements' outer s, or in no orbital, as between the atoms. Most metals' empty p shells aren't projected on, so their neighbours' counts and shares take in part of that weight.", "The d shell of Ce is wide enough to take in part of the neighbours' states, so its weight in the filled states can be too high.", "These states are calculated without spin–orbit coupling, which would split Ce 4f.", "The remaining notes are on the crystal's structure and ground state.", "In our tests on UO₂, CeO₂ and CeF₃, the gap in r²SCAN+U was about 1 to 3 eV too narrow (against the measured gaps in Chen and Kaltsoyannis, J. Phys. Chem. C 126, 11426, 2022; Lukens et al., Chemical Science, 2023; and Itoh et al., Journal of Luminescence, 2009).", "r²SCAN+U can choose the wrong magnetic order, or give one to a crystal that really has none."], "caution": "The crystal's structure or ground state is in some doubt; see the notes after the results.", "values": {"filled_shells": {"Ce 5d": {"electrons_per_atom": 1.1, "centre_eV": -4.66, "lower_mark_eV": -6.6, "upper_mark_eV": -2.9}, "Ce 4f": {"electrons_per_atom": 1.2, "centre_eV": -0.27, "lower_mark_eV": -3.2, "upper_mark_eV": 0.0}, "Mo 4d": {"electrons_per_atom": 3.3, "centre_eV": -6.14, "lower_mark_eV": -7.1, "upper_mark_eV": -4.7}, "O 2p": {"electrons_per_atom": 4.7, "centre_eV": -4.4, "lower_mark_eV": -6.5, "upper_mark_eV": -2.7}, "Cl 3p": {"electrons_per_atom": 5.5, "centre_eV": -3.05, "lower_mark_eV": -4.3, "upper_mark_eV": -2.2}}, "shares_within_0.3_eV_of_the_valence_band_top_percent": {"Ce 4f": 97, "O 2p": 1, "Mo 4d": 1, "Cl 3p": 1}, "shares_within_0.3_eV_of_the_conduction_band_bottom_percent": {"Mo 4d": 57, "O 2p": 27, "Ce 4f": 8, "Ce 5d": 4, "the rest": 3}, "shares_of_the_highest_filled_state_percent": {"Ce 4f": 97, "Cl 3p": 1, "O 2p": 1}, "shares_of_the_lowest_empty_state_percent": {"Mo 4d": 58, "O 2p": 25, "Ce 4f": 10, "Ce 5d": 5, "the rest": 2}, "other_spins_edge_below_the_valence_band_top_eV": 1.8, "other_spins_edge_above_the_conduction_band_bottom_eV": 0.02, "top_and_bottom_have_opposite_spins": false}, "structure": {"cell": {"a": 9.601, "b": 5.861, "c": 7.877, "beta": 89.81}, "sites": [["Ce", "4e", 0.2097, 0.6959, 0.3728], ["Mo", "4e", 0.3561, 0.2478, 0.0904], ["O", "4e", 0.2645, 0.5181, 0.0949], ["O", "4e", 0.271, 0.5118, 0.656], ["O", "4e", 0.343, 0.1808, 0.87], ["O", "4e", 0.4646, 0.7349, 0.8783], ["Cl", "4e", 0.0212, 0.2349, 0.8744]], "relaxed_in": "r²SCAN+U (U = 1 eV on Ce and 2.7 eV on Mo)", "starting_structure": "a calculated one from the Materials Project"}, "ground_state": {"method": "r²SCAN+U", "program": "dft", "energy_above_hull_meV_per_atom": 0, "magnetic_order": "ferromagnetic", "kind_of_order_is_decided_in_this_method": false}, "notes_on_the_results": {"notes": ["The remaining notes are on the crystal's structure and ground state.", "The crystal's relaxation began in space group P2_1/c with 56 atoms in the primitive cell, and ended within 0.03 Å of a smaller cell in that group.", "The magnetic order is undecided, since the lowest states are too close to rank with confidence.", "The electrons with a U may settle in several states, and this is the lowest that a search found in this cell."]}, "run_times": {"this_property": ["r²SCAN+U single point with density of states (56 atoms, 60 k-points, 210-point k-mesh for the density of states, spin-polarised): 28 min on 16 vCPUs (Intel Xeon)."]}}